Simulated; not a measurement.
{"formula": "Bi2NiTiO6", "space_group": "P2_1/c", "property": "electric field gradients and quadrupole couplings", "method": {"name": "r²SCAN+U (U = 2.4 eV on Ni and 1.4 eV on Ti)", "program": "our DFT code", "known_error": "In our tests on 74 crystals, none a known magnet or with a U, 83 quadrupole couplings lay typically 10% from the measured ones, but small ones can be far off, and in four salts with nearly degenerate d orbitals Fe's Mössbauer splittings were mostly 1.6 to 3 times too large."}, "notes": ["The gradients are for atoms at rest. Vzz is the tensor's principal value of largest size. A coupling is the size of eQVzz/h, for the isotope's tabulated quadrupole moment Q (Stone, IAEA, INDC(NDS)-0833, 2021, and for Bi arXiv:2503.19488). A site's number counts its element's sites in the structure's order. The gradients are calculated with harder PAW data than usual, which can change the gradients at elements other than Bi by about a tenth.", "Spin–orbit coupling is left out, which can move the gradients at and beside Bi. In our tests it moved some heavy elements' by next to nothing, and Bi's in Bi₂Se₃ by over half.", "The gradient at Ni is less sure than the known error says. In our repeats of gradients over 0.3 × 10²¹ V/m² that passed our other checks, our DFT code's and VASP's sizes differed by over a quarter at 17 of 48 sites of Ni and 12 of 44 of Ir, against 4% of all others.", "The gradients are those of the magnetic state, whose order, uneven filling of the orbitals or slight distortion can give a site a gradient or an asymmetry that the structure's symmetry forbids. Where it makes a site's atoms differ, the largest is given. An NQR line leaves out the hyperfine field of that order, which would split it.", "The remaining notes are on the crystal's structure and ground state.", "In our tests on oxides of divalent Mn or Ni, the gap in r²SCAN with a U was mostly too narrow, by up to 1.8 eV.", "With spin–orbit coupling a gap in r²SCAN+U is usually too narrow, so it needn't be nearer the real one than the gap without.", "r²SCAN+U can choose the wrong magnetic order, or give one to a crystal that really has none."], "caution": "Some of these results are doubtful; see the notes after them.", "structure": {"cell": {"a": 5.427, "b": 5.673, "c": 9.455, "beta": 124.51}, "sites": [["Bi", "4e", 0.2405, 0.0498, 0.7491], ["Ni", "2a", 0, 0, 0], ["Ti", "2d", 0.5, 0, 0.5], ["O", "4e", 0.1563, 0.1886, 0.4551], ["O", "4e", 0.2675, 0.7074, 0.4515], ["O", "4e", 0.3542, 0.0294, 0.2558]], "relaxed_in": "r²SCAN+U (U = 2.4 eV on Ni and 1.4 eV on Ti)", "starting_structure": "a calculated one from the Alexandria database"}, "values": {"sites": {"Bi": {"Vzz_1e21_V_per_m2": -13.6, "asymmetry": 0.29, "Vzz_axis": "at 44° to its shortest bond (to O)", "isotope": "209Bi", "quadrupole_coupling_size_MHz": 139, "highest_NQR_line_MHz": 23.0}, "Ni": {"Vzz_1e21_V_per_m2": -0.92, "asymmetry": 0.32, "isotope": "61Ni", "quadrupole_coupling_size_MHz": 3.59, "highest_NQR_line_MHz": 1.83}, "Ti": {"Vzz_1e21_V_per_m2": 0.51, "asymmetry": 0.66, "isotope": "49Ti", "quadrupole_coupling_size_MHz": 3.03, "highest_NQR_line_MHz": 0.62}, "O1": {"Vzz_1e21_V_per_m2": 0.91, "asymmetry": 0.21, "isotope": "17O", "quadrupole_coupling_size_MHz": 0.565, "highest_NQR_line_MHz": 0.168}, "O2": {"Vzz_1e21_V_per_m2": -0.7, "asymmetry": 0.91, "isotope": "17O", "quadrupole_coupling_size_MHz": 0.436, "highest_NQR_line_MHz": 0.117}, "O3": {"Vzz_1e21_V_per_m2": -2.5, "asymmetry": 0.85, "isotope": "17O", "quadrupole_coupling_size_MHz": 1.55, "highest_NQR_line_MHz": 0.42}}}, "ground_state": {"method": "r²SCAN+U", "program": "our DFT code", "energy_above_hull_meV_per_atom": 37, "magnetic_order": "antiferromagnetic"}, "notes_on_the_results": {"notes": ["By Löwdin's projections, Bi's p orbital along the axis of Vzz holds 0.54 electrons, and the two across it 0.52 each on average. These counts move charge from anions to cations, so they compare only between sites with like neighbours, and to about 0.03 electron. In our tests an imbalance of under 0.2 electron followed the gradient poorly.", "Where the asymmetry is near 1, Vzz's sign and axis say little.", "The remaining notes are on the crystal's structure and ground state.", "The ground state's band edges weren't searched for again with spin–orbit coupling, so its gap with that may be too wide."]}, "run_times": {"this_property": ["Our DFT code, r²SCAN+U single point with electric field gradients (40 atoms, 96 k-points, spin-polarised, 800 eV cutoff): 3.0 min on 16 vCPUs (AMD EPYC).", "Our DFT code, r²SCAN+U single point (40 atoms, 96 k-points, spin-polarised): 54 s on 16 vCPUs (AMD EPYC).", "Together these used 62 vCPU-minutes."]}}